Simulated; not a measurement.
{"formula": "ScPSe4", "space_group": "P-1", "property": "relaxed structure and formation energy", "method": {"name": "r²SCAN+rVV10", "program": "dft", "known_error": "On layered crystals in our tests, it missed measured formation enthalpies by 0.08 eV per atom and volumes by 1.9% on average. Its competing phases and elements may have used one too. Put on one zero, their energies agreed within 0.13 meV per atom in nine of ten, but about one magnetic run in fifty ended in another state."}, "notes": ["A learned potential took the relaxation's first steps, and DFT finished it. No distortion of lower symmetry was looked for, except any that an order of spins or orbitals brings, so the crystal may be unstable against one.", "The hull is built from a list of measured and predicted phases of these elements, in the same method. Most of those were relaxed by a learned potential and then loosely by DFT, which in a few left the potential's cell as it was.", "In our tests the cohesive energies of 22 transition metals missed by 0.4 eV per atom on average, and a compound carries its elements' errors in proportion.", "A label such as Se1 counts that element's sites, in the structure's order.", "The formation energy is relative to hcp Sc (ferromagnetic in r²SCAN+rVV10, unlike the real metal; the moments lower that metal by about 40 meV per Sc atom), black P (measured enthalpies usually start from red P or else from white P, which lies higher) and trigonal Se.", "Our list of phases has no other structure of this formula, so none was compared.", "The gap in r²SCAN+rVV10 is typically 20 to 30% too narrow, by our tests."], "values": {"formation_energy_eV_per_atom": -0.862, "energy_above_hull_meV_per_atom": 0, "cohesive_energy_eV_per_atom": 3.96, "band_gap_eV": 1.19, "gap_is_direct": false, "least_direct_gap_eV": 1.28, "density_g_per_cm3": 4.3, "volume_Å3_per_atom": 25.21, "magnetic_order": "none", "dimensions_of_bonding": 2, "is_polar": false, "nearest_neighbours_Å": {"P–Se": 2.17, "Sc–Se": 2.67}, "neighbours": {"Sc": "7 Se at 2.67 to 2.93 Å", "P": "4 Se (1 at 2.17, 2 at 2.22 and 1 at 2.23 Å)", "Se1": "1 P at 2.23 Å and 2 Sc at 2.77 and 2.84 Å", "Se2": "1 P at 2.22 Å and 2 Sc at 2.80 and 2.93 Å", "Se3": "1 P at 2.17 Å and 1 Sc at 2.67 Å (P–Se–Sc 87°)", "Se4": "1 P at 2.22 Å and 2 Sc at 2.81 and 2.89 Å"}, "lowest_mixture_of_other_formulas": [{"formula": "Sc2Se3", "space_group": "Fddd", "share_of_atoms": 0.417, "formation_energy_eV_per_atom": -1.976, "structure_is_from": "the Materials Project"}, {"formula": "P2Se7", "space_group": "P-1", "share_of_atoms": 0.375, "formation_energy_eV_per_atom": -0.041, "structure_is_by_analogy": true}, {"formula": "P2Se3", "space_group": "P2_1/c", "share_of_atoms": 0.208, "formation_energy_eV_per_atom": -0.069, "structure_is_by_analogy": true}], "energy_above_that_mixture_meV_per_atom": -9}, "structure": {"cell": {"a": 6.527, "b": 6.796, "c": 6.942, "alpha": 84.5, "beta": 88.75, "gamma": 80.76}, "sites": [["Sc", "2i", 0.2047, 0.1929, 0.0652], ["P", "2i", 0.3113, 0.7704, 0.8079], ["Se", "2i", 0.0732, 0.0416, 0.7411], ["Se", "2i", 0.1122, 0.54, 0.7774], ["Se", "2i", 0.4127, 0.2597, 0.3739], ["Se", "2i", 0.4082, 0.7809, 0.1107]], "relaxed_in": "r²SCAN+rVV10", "before_relaxation": {"source": "a calculated one from the Alexandria database", "space_group": "P-1", "cell": {"a": 6.602, "b": 6.899, "c": 7.635, "alpha": 86.87, "beta": 88.36, "gamma": 80.29}, "sites": [["Sc", "2i", 0.2015, 0.1936, 0.0584], ["P", "2i", 0.3167, 0.7637, 0.8252], ["Se", "2i", 0.0753, 0.0276, 0.7606], ["Se", "2i", 0.1197, 0.5321, 0.8021], ["Se", "2i", 0.4038, 0.2699, 0.3404], ["Se", "2i", 0.4078, 0.791, 0.1015]]}}, "notes_on_the_results": {"notes": ["Through its 7 Se, Sc shares edges with 3 Sc and 3 P, and a corner with 1 P. Through its 4 Se, P shares edges with 3 Sc, and a corner with 1 Sc.", "The strongest bonds, judged by their lengths, form layers, and the shortest contact between those is Se–Se at 3.62 Å.", "No moments survive from a start with parallel spins.", "The band gap is indirect, from a point near k = (−0.39, 0.03, 0.08) to a point near k = (0.06, 0.04, 0.24). The least direct gap lies at Γ. Here k is in the reciprocal axes of the conventional cell."]}, "run_times": {"relaxation_and_ground_state": ["The learned potential PET-MAD, first guess at the structure, which DFT may not use (12 atoms): 19 s on 4 vCPUs (AMD EPYC).", "r²SCAN+rVV10 single point (12 atoms, 36 k-points, spin-polarised): 10 s on 16 vCPUs (AMD EPYC).", "r²SCAN+rVV10 relaxation, 2 runs (12 atoms): 14 s (144 k-points, 2 steps) and 16 s (36 k-points, 9 steps) on 16 vCPUs.", "r²SCAN+rVV10 single point with band energies, 3 runs (12 atoms, 36 k-points): from 7 s (bands at 31 k-points) to 14 s (bands at 126 k-points) on 16 vCPUs (AMD EPYC), summing to 29 s.", "Together these used 20 vCPU-minutes."]}}